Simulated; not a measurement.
{"formula": "NaBa3BiO6", "space_group": "R-3c", "property": "lattice thermal conductivity", "of": {"temperature_K": 300}, "method": {"name": "the phonons' Boltzmann equation with three-phonon, four-phonon and isotope scattering, and wave-like tunnelling between branches, on forces from r²SCAN", "program": "The DFT code, phono3py 4.13 and FourPhonon 1.3, with our own scripts for the force constants", "known_error": "In our test of r²SCAN near 300 K on 44 crystals that are bonded in three dimensions, it lay typically 13% above single crystals' measured values and 50% above polycrystals', and one in ten was off by a factor of 2."}, "notes": ["The crystal is taken as perfectly ordered, and any mixing of its elements on one kind of site, as in a solid solution, would usually lower the conductivity, and greatly if their masses differ widely.", "The conductivity is a mean over directions, for the perfect lattice as it is at 0 K, whether or not that survives to this temperature.", "The force constants were fitted to the forces in 64 randomly displaced supercells, with Born charges found by perturbation theory with r²SCAN.", "The strongest bonds set the cubic forces' share, which says little of a loosely held atom.", "The carriers' medians are weighted by the heat that each mode carries, and that of the free path needn't be the product of the other two. These medians follow whichever modes still carry the heat, so more scattering can raise them.", "Branches are counted from the lowest at each wavevector.", "The phonons' mesh has 375 wavevectors, and a listed mode's share of the heat is that of all its equivalent wavevectors together. The modes nearest Γ also stand for the longer waves that the mesh misses, so their shares, and those of the lowest frequencies, depend on the mesh.", "Tunnelling between branches is in the conductivity, and is left out of the shares of the heat and of the medians.", "Wavevectors q are in the reciprocal axes of the conventional cell.", "The vibrations are calculated without spin–orbit coupling, which can shift them with such heavy atoms.", "The remaining notes are on the crystal's structure and ground state.", "The gap in r²SCAN is typically 20 to 30% too narrow, by our tests."], "values": {"conductivity_W_per_m_K": 3.2, "conductivity_by_axis_W_per_m_K": {"a": 3.1, "b": 3.1, "c": 3.4}, "isotopically_pure_conductivity_W_per_m_K": 3.2, "conductivity_in_100_nm_grains_W_per_m_K": 2.3, "conductivity_by_axis_within_one_100_nm_grain_W_per_m_K": {"a": 2.2, "b": 2.2, "c": 2.4}, "frequency_below_which_heat_is_carried_in_100_nm_grains_cm-1": {"50%": 55, "90%": 143}, "percent_of_heat_by_the_lowest_three_branches_in_100_nm_grains": 64, "lattice_thermal_diffusivity_mm2_per_s": 1.5, "isochoric_heat_capacity_MJ_per_m3_K": 2.09, "heat_carriers": {"median_free_path_nm": 35, "median_speed_km_per_s": 2.3, "median_lifetime_ps": 13, "percent_of_heat_capacity_that_carries_half_the_heat": 0.77}, "frequency_below_which_heat_is_carried_cm-1": {"50%": 44, "90%": 120}, "percent_of_heat_by_frequency_cm-1": {"0 to 25": 17, "25 to 50": 40, "50 to 75": 20, "75 to 100": 7, "100 to 125": 8, "125 to 150": 2, "150 to 175": 1, "175 to 200": 1, "200 to 225": 0, "over 225": 5}, "percent_of_heat_by_branch": {"1": 20, "2": 27, "3": 28, "4": 2, "5": 1, "6": 1, "7 to 66": 22}, "modes_that_carry_the_most_heat": [{"branch": 3, "at": "q = (1/5, 0, 0)", "equivalent_wavevectors": 6, "frequency_cm-1": 34, "speed_km_per_s": 4.5, "lifetime_ps": 28, "percent_of_heat": 6.8}, {"branch": 3, "at": "q = (0, 0, 1/5)", "equivalent_wavevectors": 2, "frequency_cm-1": 26, "speed_km_per_s": 4.7, "lifetime_ps": 67, "percent_of_heat": 4.2}, {"branch": 2, "at": "q = (1/5, 0, 0)", "equivalent_wavevectors": 6, "frequency_cm-1": 18, "speed_km_per_s": 2.5, "lifetime_ps": 50, "percent_of_heat": 3.5}, {"branch": 3, "at": "q = (1/5, 0, 1/5)", "equivalent_wavevectors": 6, "frequency_cm-1": 40, "speed_km_per_s": 4.2, "lifetime_ps": 21, "percent_of_heat": 3.4}, {"branch": 3, "at": "q = (0, 1/5, 1/5)", "equivalent_wavevectors": 6, "frequency_cm-1": 41, "speed_km_per_s": 4.3, "lifetime_ps": 19, "percent_of_heat": 3.2}, {"branch": 2, "at": "q = (0, 1/5, 1/5)", "equivalent_wavevectors": 6, "frequency_cm-1": 25, "speed_km_per_s": 2.6, "lifetime_ps": 46, "percent_of_heat": 3.0}, {"branch": 2, "at": "q = (1/5, 0, 1/5)", "equivalent_wavevectors": 6, "frequency_cm-1": 25, "speed_km_per_s": 2.7, "lifetime_ps": 43, "percent_of_heat": 2.9}, {"branch": 1, "at": "q = (1/5, 0, 0)", "equivalent_wavevectors": 6, "frequency_cm-1": 17, "speed_km_per_s": 2.3, "lifetime_ps": 38, "percent_of_heat": 2.4}], "heat_capacity_weighted_anharmonic_linewidth_percent_of_frequency": 2.8, "cubic_forces_at_classical_thermal_displacements_percent_of_harmonic": 18, "four_phonon_percent_of_heat_carrying_phonons_scattering": 6, "tunnelling_percent_of_conductivity": 10}, "structure": {"cell": {"a": 10.432, "c": 12.121}, "sites": [["Na", "6a", 0, 0, 0.25], ["Ba", "18e", 0.3504, 0, 0.25], ["Bi", "6b", 0, 0, 0], ["O", "36f", 0.0214, 0.1753, 0.3972]], "relaxed_in": "r²SCAN", "starting_structure": "a calculated one from the Materials Project"}, "ground_state": {"method": "r²SCAN", "program": "dft", "energy_above_hull_meV_per_atom": 0, "magnetic_order": "none"}, "notes_on_the_results": {"notes": ["The conductivity would be 6% higher without four-phonon scattering, and unchanged in the relaxation-time approximation.", "Our own correction for the longest sound waves, which phono3py's mesh samples poorly, gives 13% of the conductivity.", "The grains' walls are taken to scatter every phonon. The conductivity in grains includes 0.31 W/(m K) of tunnelling, which was calculated again with the walls' scattering added to the modes' widths. The values by axis within one grain include tunnelling.", "Tunnelling isn't calculated again for the mean values without four-phonon scattering and with one isotope of each element, but is held at 0.31 W/(m K).", "By the fitted force constants, the lowest optical mode at Γ is 77 cm⁻¹, moving the atoms mostly perpendicular to c, with 94% of its kinetic energy on Ba; and the lowest mode of the waves that double the cell, at q = (1/2, 0, 1/2), is 54 cm⁻¹, moving the atoms mostly perpendicular to c, with 66% of its kinetic energy on Ba and 22% on Bi. A mode can be low because its atoms are heavy, so these shares needn't show which atom is held most loosely.", "A separate calculation of its harmonic spectrum, by frozen waves, found no imaginary mode at its own wavevectors."]}, "run_times": {"this_property": ["Drawing of randomly displaced supercells: 3 s on 4 vCPUs (AMD EPYC).", "r²SCAN single point, 68 runs: from 9 s (88 atoms, 2 k-points) to 38 s (110 atoms, 2×2×2 k-mesh) on 16 vCPUs, summing to 19 min.", "r²SCAN DFPT permittivity and Born charges with their ground state (22 atoms, 54 k-points, further k-points of its own for the field's response): 20 s on 16 vCPUs (AMD EPYC).", "phono3py and FourPhonon, phonon Boltzmann transport with three-phonon scattering and randomly sampled four-phonon processes, after a fit of force constants to given forces (22 atoms, 375 three-phonon q-points): 8.8 min on 16 vCPUs (Intel Xeon).", "Together these used 7.5 vCPU-hours."]}}